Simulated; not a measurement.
{"material": "amorphous SiO₂/largely crystalline HfO₂ with an oxide layer of Ca, at 3.6×10¹⁴ cations/cm²", "family": "thinner and thicker dipole layers between amorphous silica and largely crystalline hafnia", "design": {"dopant": "Ca", "codopant": null, "share": 50, "cations": 4}, "added_cations_1e14_per_cm2": {"Ca": 3.63}, "method": "Learned potentials made this structure. NEP89 quenched the two films, and PET-MAD relaxed them, and then, with every mass set to 25 u, melted the middle of the stack at 5000 K, held it at 3200 K for 4.5 ps, cooled it to 1400 K in 9 ps and then to 100 K, and relaxed it. r²SCAN at 500 eV (PAW, Γ point, dipole correction) then relaxed it for up to 12 steps, towards 0.12 eV/Å. Atoms tagged 0 stayed where the potentials put them, and those tagged 2 moved as one body. The undoped stacks' and crystalline oxides' values were calculated beforehand in the DFT code, with the same PAW files. A threshold shift is the vacuum step of a blank, which is the same stack with a layer of HfO₂, less this stack's. The blank's layer has as many cations as this one. What HSE06 adds to the blank is taken from a blank with eight. No cell was tested for whether bonds still join the silica to the hafnia.", "check_against_measurements": "At this dose the method failed its check. With La, Al and Y, mean shifts from the blank were 0.165 V off, where predicting no shift gives 0.166, though the three came out in the measured order. From the stack with no layer, which wasn't the check's zero, they were 0.05 V off. The measured values were interpolated or scaled from other doses, and the other elements and quantities are unchecked at this one. No measured shift was compared for Ca.", "limits": "There is no silicon channel, gate metal or fixed charge, and the layer was put at the interface by hand. The potentials have no explicit long-range electrostatics. PET-MAD's energies favour large dipoles more than r²SCAN's do, so it probably exaggerates differences between layers. The slab's free faces can set its gap. The melt's height is fixed by an assumed volume for each oxide, which the added thickness mostly repeats.", "note": "This is one small glass. Its step scatters from glass to glass by 0.6 to 1.2 V, depending on the layer, so only the mean of many is a prediction. A state's shares are as the DFT code divides it among the atoms, and another division would give other shares.", "zero_of_the_shifts": "The blank only adds HfO₂ to HfO₂, which should shift nothing, yet its vacuum step lies 0.21 ± 0.05 V from that of the stack with no layer, for an unknown cause. So the zero of these shifts is unsure by about that much, and those from the blank were mostly more negative than the measured ones.", "threshold_shift_of_all_cells_V": {"mean": -0.455, "standard_error": 0.08, "cells": 128, "mean_from_the_stack_with_no_layer": -0.241}, "r2SCAN": {"vacuum_step_hafnia_less_silica_eV": -1.904, "slab_gap_eV": 3.862, "highest_filled_state_shares": {"Si": 0.04, "O": 0.95, "Hf": 0.0, "Ca": 0.02}, "lowest_empty_state_shares": {"Si": 0.0, "O": 0.4, "Hf": 0.6, "Ca": 0.0}, "threshold_shift_V": 0.097, "largest_force_left_eV_per_angstrom": 0.107, "dopants": {"Ca": {"effective_coordination_number": 4.51, "oxygen_bond_angstrom": 2.331, "share_of_its_oxygens_on_Si": 0.31, "share_of_its_oxygens_on_Hf": 0.81}}, "Si_O_Si_bridges": 43, "oxygens_on_one_Si": 10, "O_O_bonds": 0}, "structure_from_the_learned_potentials": {"cell_angstrom": [10.5, 10.5, 28.0], "elements": "Si O O Si O O Si O O O O O O O O O O O Si Si O Si O O O O Si Si O O Si O O Si Si O Si O Si Si O O O O Si Si O O O O O O O Si Si O O O Si Si Si O O Si O O O Si O O O Si O Hf Hf O Hf O O O Hf O O Hf O O O O O O Hf Hf Hf O O O O Hf O Hf Hf O O Hf Hf O O Hf O Hf Hf O Hf O Hf O Hf O O O O O Hf O O Hf O O O Hf O O O O O O O O O O O Hf O Hf O Ca O Ca O Ca Ca O", "tags": "11011001011100100110111101100100010001010000011110010010001101101000101011122212211221222112121122221112122112222112111122112212112121122122111211111111", "positions_angstrom": [[6.196, 8.879, 11.366], [3.56, 6.687, 9.99], [6.627, 9.704, 5.609], [9.724, 1.623, 12.325], [8.042, 5.654, 12.854], [6.718, 4.893, 7.803], [4.509, 2.993, 8.516], [5.883, 2.922, 9.351], [7.6, 8.615, 7.9], [10.363, 2.453, 13.483], [5.579, 5.832, 11.567], [6.382, 9.938, 10.105], [5.556, 5.339, 5.465], [1.045, 4.351, 6.126], [3.72, 10.122, 10.18], [8.348, 3.036, 8.466], [1.243, 9.675, 5.74], [7.522, 4.556, 10.48], [1.019, 9.564, 12.228], [0.204, 8.68, 6.516], [4.784, 8.229, 11.769], [7.304, 0.388, 13.511], [4.247, 1.677, 11.813], [0.992, 9.178, 10.63], [4.457, 6.346, 7.585], [5.909, 1.03, 14.107], [4.243, 6.715, 11.457], [7.862, 9.688, 6.686], [9.864, 2.401, 6.429], [10.007, 2.35, 10.857], [4.021, 10.445, 8.625], [7.293, 3.114, 6.018], [2.915, 6.08, 5.492], [0.666, 2.093, 9.744], [3.371, 5.82, 8.648], [4.822, 3.277, 6.936], [7.117, 3.914, 9.046], [8.086, 1.374, 12.508], [1.555, 5.878, 6.382], [6.881, 4.942, 11.938], [3.652, 4.265, 9.065], [3.831, 10.454, 5.505], [1.917, 5.953, 7.963], [3.85, 1.557, 8.715], [6.113, 4.17, 6.464], [3.09, 0.741, 11.214], [7.21, 7.804, 10.59], [0.143, 5.632, 13.873], [6.779, 9.477, 12.763], [1.891, 1.73, 6.358], [5.171, 9.845, 7.644], [2.007, 1.78, 10.594], [8.015, 0.734, 7.174], [0.844, 2.901, 6.862], [9.042, 5.649, 14.157], [9.223, 9.119, 6.008], [2.683, 10.059, 7.79], [0.941, 3.118, 8.476], [0.044, 9.731, 9.458], [7.6, 8.971, 9.485], [2.395, 0.167, 6.303], [1.002, 8.291, 13.173], [8.074, 10.289, 14.769], [8.362, 2.306, 6.995], [10.277, 0.079, 12.386], [4.749, 7.971, 5.586], [0.517, 7.113, 6.124], [4.431, 6.442, 5.971], [9.003, 9.6, 9.904], [0.293, 8.938, 8.123], [0.266, 0.743, 8.974], [5.069, 9.499, 6.045], [0.066, 8.994, 16.72], [5.991, 2.106, 18.385], [0.869, 2.076, 18.331], [3.704, 9.16, 20.715], [4.821, 7.412, 21.004], [6.186, 0.409, 22.476], [5.414, 7.386, 18.736], [3.702, 5.665, 20.716], [4.819, 0.41, 21.001], [4.852, 2.4, 16.823], [2.004, 0.608, 17.6], [7.484, 9.154, 22.105], [3.704, 2.163, 20.714], [0.088, 7.346, 18.793], [8.954, 5.658, 20.716], [6.23, 2.155, 20.518], [8.629, 0.404, 22.527], [3.159, 6.276, 12.543], [9.382, 7.383, 16.961], [2.236, 9.159, 22.109], [1.19, 5.497, 18.43], [3.38, 3.912, 22.528], [5.238, 9.092, 16.578], [8.135, 5.948, 17.818], [8.628, 3.903, 22.526], [4.818, 3.913, 21.002], [8.633, 7.406, 22.533], [7.481, 2.154, 22.102], [3.942, 7.448, 16.931], [8.717, 4.389, 15.157], [2.983, 5.851, 17.784], [2.233, 2.161, 22.104], [1.947, 6.71, 14.007], [0.937, 3.911, 22.478], [8.955, 9.154, 20.715], [1.132, 9.35, 18.352], [8.694, 7.005, 15.048], [10.073, 7.406, 21.007], [10.069, 3.906, 21.002], [0.984, 9.149, 20.524], [7.484, 5.655, 22.105], [10.295, 3.951, 18.896], [6.276, 9.374, 18.31], [3.385, 7.413, 22.535], [9.023, 4.127, 17.097], [0.054, 5.588, 16.791], [2.848, 8.511, 18.129], [4.92, 0.364, 18.891], [6.232, 9.152, 20.52], [6.192, 7.406, 22.478], [3.699, 4.135, 16.529], [10.095, 2.391, 16.789], [6.187, 3.909, 22.476], [2.233, 5.661, 22.108], [2.08, 3.553, 17.634], [0.98, 2.154, 20.52], [7.33, 3.58, 17.954], [4.85, 2.521, 13.431], [6.231, 5.656, 20.52], [2.42, 10.404, 12.436], [0.981, 5.655, 20.522], [5.232, 5.644, 16.601], [2.611, 5.12, 15.168], [3.379, 0.412, 22.526], [8.953, 2.154, 20.712], [7.269, 0.627, 17.926], [0.942, 7.406, 22.483], [0.938, 0.411, 22.477], [7.843, 8.612, 17.249], [6.252, 5.495, 18.36], [4.965, 3.978, 18.912], [10.069, 0.405, 21.002], [3.024, 7.844, 15.255], [0.902, 3.577, 14.862], [3.433, 2.71, 14.815], [9.067, 0.271, 16.645], [6.223, 3.784, 12.862], [3.823, 0.518, 16.217], [6.91, 8.414, 15.012], [10.26, 0.395, 18.903]]}, "structure_after_r2SCAN": {"cell_angstrom": [10.5, 10.5, 28.0], "elements": "Si O O Si O O Si O O O O O O O O O O O Si Si O Si O O O O Si Si O O Si O O Si Si O Si O Si Si O O O O Si Si O O O O O O O Si Si O O O Si Si Si O O Si O O O Si O O O Si O Hf Hf O Hf O O O Hf O O Hf O O O O O O Hf Hf Hf O O O O Hf O Hf Hf O O Hf Hf O O Hf O Hf Hf O Hf O Hf O Hf O O O O O Hf O O Hf O O O Hf O O O O O O O O O O O Hf O Hf O Ca O Ca O Ca Ca O", "tags": "11011001011100100110111101100100010001010000011110010010001101101000101011122212211221222112121122221112122112222112111122112212112121122122111211111111", "positions_angstrom": [[6.183, 8.939, 11.326], [3.563, 6.721, 9.962], [6.627, 9.704, 5.609], [9.712, 1.679, 12.29], [8.085, 5.826, 12.761], [6.718, 4.893, 7.803], [4.509, 2.993, 8.516], [5.88, 2.936, 9.364], [7.6, 8.615, 7.9], [10.29, 2.434, 13.533], [5.586, 5.877, 11.531], [6.406, 9.99, 10.069], [5.556, 5.339, 5.465], [1.045, 4.351, 6.126], [3.726, 10.139, 10.184], [8.348, 3.036, 8.466], [1.243, 9.675, 5.74], [7.55, 4.615, 10.441], [1.03, 9.631, 12.208], [0.204, 8.68, 6.516], [4.783, 8.28, 11.736], [7.311, 0.476, 13.425], [4.282, 1.731, 11.768], [1.021, 9.159, 10.633], [4.457, 6.346, 7.585], [5.948, 1.141, 14.059], [4.257, 6.768, 11.415], [7.862, 9.688, 6.686], [9.864, 2.401, 6.429], [10.044, 2.463, 10.867], [4.021, 10.445, 8.625], [7.293, 3.114, 6.018], [2.915, 6.08, 5.492], [0.672, 2.117, 9.751], [3.371, 5.82, 8.648], [4.822, 3.277, 6.936], [7.117, 3.914, 9.046], [8.066, 1.441, 12.381], [1.555, 5.878, 6.382], [6.934, 5.048, 11.886], [3.652, 4.265, 9.065], [3.831, 10.454, 5.505], [1.917, 5.953, 7.963], [3.85, 1.557, 8.715], [6.113, 4.17, 6.464], [3.114, 0.789, 11.194], [7.186, 7.837, 10.585], [0.243, 5.706, 13.69], [6.753, 9.563, 12.715], [1.891, 1.73, 6.358], [5.171, 9.845, 7.644], [2.025, 1.824, 10.587], [8.015, 0.734, 7.174], [0.844, 2.901, 6.862], [9.154, 5.8, 14.013], [9.223, 9.119, 6.008], [2.683, 10.059, 7.79], [0.941, 3.118, 8.476], [0.057, 9.718, 9.471], [7.609, 8.985, 9.478], [2.395, 0.167, 6.303], [0.991, 8.418, 13.228], [8.148, 10.382, 14.636], [8.362, 2.306, 6.995], [10.28, 0.145, 12.277], [4.749, 7.971, 5.586], [0.517, 7.113, 6.124], [4.431, 6.442, 5.971], [9.02, 9.567, 9.917], [0.293, 8.938, 8.123], [0.251, 0.748, 9.03], [5.069, 9.499, 6.045], [0.253, 9.211, 16.529], [6.182, 2.328, 18.193], [1.045, 2.298, 18.162], [3.916, 9.382, 20.536], [5.034, 7.633, 20.824], [6.399, 0.63, 22.297], [5.592, 7.608, 18.585], [3.915, 5.887, 20.536], [5.032, 0.632, 20.822], [5.033, 2.616, 16.635], [2.159, 0.843, 17.408], [7.697, 9.376, 21.925], [3.916, 2.384, 20.534], [0.279, 7.576, 18.617], [9.167, 5.879, 20.536], [6.443, 2.376, 20.338], [8.842, 0.626, 22.347], [3.166, 6.328, 12.491], [9.574, 7.6, 16.799], [2.449, 9.38, 21.929], [1.369, 5.707, 18.256], [3.592, 4.134, 22.348], [5.438, 9.276, 16.421], [8.318, 6.17, 17.651], [8.841, 4.125, 22.346], [5.031, 4.135, 20.822], [8.846, 7.628, 22.353], [7.694, 2.376, 21.923], [4.116, 7.667, 16.782], [8.794, 4.579, 15.035], [3.174, 6.093, 17.67], [2.446, 2.383, 21.924], [2.019, 6.844, 13.958], [1.15, 4.133, 22.298], [9.168, 9.376, 20.536], [1.303, 9.578, 18.165], [8.891, 7.182, 14.894], [10.286, 7.628, 20.828], [10.282, 4.128, 20.823], [1.197, 9.371, 20.345], [7.697, 5.877, 21.925], [10.467, 4.173, 18.728], [6.479, 9.595, 18.134], [3.598, 7.635, 22.355], [9.201, 4.342, 16.941], [0.236, 5.81, 16.616], [3.046, 8.807, 17.926], [5.118, 0.588, 18.706], [6.445, 9.374, 20.341], [6.404, 7.628, 22.298], [3.868, 4.35, 16.426], [10.297, 2.623, 16.616], [6.4, 4.131, 22.296], [2.446, 5.883, 21.928], [2.295, 3.784, 17.585], [1.193, 2.376, 20.34], [7.514, 3.81, 17.811], [4.927, 2.633, 13.334], [6.444, 5.878, 20.34], [2.425, 10.476, 12.421], [1.194, 5.877, 20.342], [5.406, 5.87, 16.434], [2.684, 5.281, 15.123], [3.592, 0.634, 22.347], [9.166, 2.375, 20.532], [7.456, 0.854, 17.716], [1.155, 7.627, 22.304], [1.151, 0.632, 22.298], [8.037, 8.818, 17.103], [6.44, 5.718, 18.186], [5.146, 4.199, 18.724], [10.282, 0.627, 20.823], [3.191, 8.001, 15.107], [1.09, 3.647, 14.631], [3.51, 2.894, 14.677], [9.257, 0.506, 16.403], [6.328, 3.884, 12.83], [4.01, 0.672, 16.1], [7.041, 8.483, 14.887], [10.441, 0.616, 18.726]]}, "run_times": ["melt and quench of 2 cells with the learned potential PET-MAD, 64 runs (152 atoms): 1,801 to 5,402 s each on 4 vCPUs (AMD EPYC, Intel Xeon).", "r²SCAN relaxation, 128 runs (152 atoms): 85 to 883 s each on 16 vCPUs (AMD EPYC, Intel Xeon).", "HSE06 single point, 4 runs (152 atoms): 352 to 643 s each on 16 vCPUs (AMD EPYC, Intel Xeon)."]}